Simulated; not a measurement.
{"formula": "Hf5GaSn3", "space_group": "P6_3/mcm", "property": "electric field gradients and quadrupole couplings", "method": {"name": "r²SCAN", "program": "dft", "known_error": "In our tests on 74 crystals, 83 quadrupole couplings of various elements lay typically 10% from the measured ones, and within 25% four times in five, though small ones can be far off."}, "notes": ["The gradients are for atoms at rest. Vzz is the tensor's principal value of largest size. A coupling is the size of eQVzz/h, for the isotope's tabulated quadrupole moment Q (Stone, IAEA, INDC(NDS)-0833, 2021). A site's number counts its element's sites in the structure's order.", "Spin–orbit coupling is left out, which can move the gradients at and beside Hf and Sn. In our tests it moved some heavy elements' by next to nothing, and Bi's in Bi₂Se₃ by over half."], "caution": "Some of these results are doubtful; see the notes after them.", "structure": {"cell": {"a": 8.598, "c": 5.807}, "sites": [["Hf", "4d", "1/3", "2/3", 0], ["Hf", "6g", 0.2656, 0, 0.25], ["Ga", "2b", 0, 0, 0], ["Sn", "6g", 0.6101, 0, 0.25]], "relaxed_in": "r²SCAN", "starting_structure": "a calculated one from the Materials Project"}, "values": {"sites": {"Hf1": {"Vzz_1e21_V_per_m2": -6.07, "asymmetry": 0.0, "isotope": "177Hf", "quadrupole_coupling_size_MHz": 495, "highest_NQR_line_MHz": 106}, "Hf2": {"Vzz_1e21_V_per_m2": -4.16, "asymmetry": 0.07, "isotope": "177Hf", "quadrupole_coupling_size_MHz": 339, "highest_NQR_line_MHz": 72.6}, "Ga": {"Vzz_1e21_V_per_m2": 5.49, "asymmetry": 0.0, "Vzz_axis": "along c (towards a neighbouring Ga)", "isotope": "69Ga", "quadrupole_coupling_size_MHz": 22.7, "highest_NQR_line_MHz": 11.4}, "Sn": {"Vzz_1e21_V_per_m2": -7.61, "asymmetry": 0.83}}}, "ground_state": {"method": "r²SCAN", "program": "dft", "energy_above_hull_meV_per_atom": 0, "magnetic_order": "none"}, "notes_on_the_results": {"notes": ["By Löwdin's projections, Ga's p orbital along the axis of Vzz holds 0.73 electrons, and the two across it 0.85 each on average. These counts move charge from anions to cations, so they compare only between sites with like neighbours, and to about 0.03 electron. In our tests an imbalance of under 0.2 electron followed the gradient poorly.", "At Hf1, Hf2 and Sn, a coarser mesh of k-points may change the gradient by up to a quarter, or by 0.04 × 10²¹ V/m² where it is small.", "Where the asymmetry is near 1, Vzz's sign and axis say little."]}, "run_times": {"this_property": ["r²SCAN single point with electric field gradients, 2 runs (18 atoms): 20 s (324 k-points) and 29 s (704 k-points) on 16 vCPUs (AMD EPYC).", "r²SCAN single point (18 atoms, 324 k-points): 30 s on 16 vCPUs (AMD EPYC).", "Together these used 21 vCPU-minutes."]}}